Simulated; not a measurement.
{"formula": "LiTcO4·3H2O", "space_group": "P6_3mc", "property": "spin–orbit splittings at the band edges", "method": {"name": "r²SCAN with spin–orbit coupling", "program": "dft", "known_error": "In our tests on 11 semiconductors with no atom heavier than tellurium, r²SCAN's split-off energies were typically 5% under the measured ones (in Carrier and Wei, arXiv:cond-mat/0403409), while its gaps are usually too narrow, and its spin splittings have had only one test against measurement (Sakano et al., arXiv:1205.3005)."}, "notes": ["The bands, and so the gap, were made self-consistent with spin–orbit coupling, with no atom moved.", "Coordinates of k are in the reciprocal axes of the conventional cell.", "The remaining notes are on the crystal's structure and ground state.", "The gap in r²SCAN+rVV10 is typically 20 to 30% too narrow, by our tests."], "structure": {"cell": {"a": 7.782, "c": 5.3}, "sites": [["Li", "2a", 0, 0, 0], ["Tc", "2b", "1/3", "2/3", 0.2021], ["O", "2b", "1/3", "2/3", 0.8808], ["O", "6c", 0.1216, 0.8784, 0.7498], ["O", "6c", 0.454, 0.546, 0.3062], ["H", "12d", 0.0667, 0.3314, 0.7543]], "relaxed_in": "r²SCAN+rVV10", "starting_structure": "a calculated one from the Materials Project"}, "values": {"r²SCAN_gap_without_the_coupling_eV": 3.93, "r²SCAN_gap_with_the_coupling_eV": 3.93, "valence_top_at": "K", "conduction_bottom_at": "near k = (0, 0, 0.33)", "valence_spin_splitting_meV": 0, "conduction_spin_splitting_meV": 0}, "ground_state": {"method": "r²SCAN+rVV10", "program": "dft", "energy_above_hull_meV_per_atom": 0, "magnetic_order": "none"}, "notes_on_the_results": {"notes": ["Without the coupling, neither edge is a threefold level that lies clear of the other bands, so no split-off energy is given.", "Spins at the valence edge: the band's two branches lie within 1 meV of each other. The edge is a valley away from the k-points at which time reversal makes them meet, so it has no linear coefficient.", "Spins at the conduction edge: the band's two branches lie within 1 meV of each other. The edge lies 0.198 Å⁻¹ from A, where time reversal makes them meet, and 15 meV lower than the band there. That is more than the splitting, so the edge has been moved by something else, and no linear coefficient describes it."]}, "run_times": {"this_property": ["r²SCAN single point, 2 runs (30 atoms): 9 s (45 k-points) and 19 s (175 k-points) on 4 vCPUs (AMD EPYC).", "r²SCAN single point with band energies, 2 runs (30 atoms, 45 k-points): 9 s (bands at 44 k-points) and 9 s (bands at 23 k-points) on 16 vCPUs (AMD EPYC).", "r²SCAN+SOC single point with band energies (30 atoms, 45 k-points, with a search for the band edges over many further k-points): 33 s on 16 vCPUs (AMD EPYC).", "Together these used 15 vCPU-minutes."]}}